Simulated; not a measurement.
{"fragment": "CCCHCHCCC", "formula": "C7H2", "face": "Mo(110)", "about": "Part of a network of reactions for the thermal atomic layer deposition of Mo on itself. The slab was cut from the crystal at rev-vdW-DF2's lattice (a = 3.149 Å), and is 6.7 Å thick, with its lowest 50% of atoms held. In rev-vdW-DF2's tests of this slab with Cl, CO and an adatom, a finer k-mesh than the energies' moved an energy of adsorption by up to 0.03 eV (1.5%), a wider cell (where the site was the same) by 0.02 eV (0.8%), and more held layers by 0.02 eV (0.9%), where the percentages are of those energies' mean size. ", "method": "Plane-wave PAW DFT. rev-vdW-DF2 made the structures and vibrations, from starts that learned potentials proposed, and r²SCAN+rVV10, optB88-vdW and RPBE are single points on those structures. optB88-vdW is close kin to rev-vdW-DF2, so their agreement shows little, and RPBE has no dispersion, so it binds large fragments too weakly. A star marks what is adsorbed. Each fragment is alone in its cell on a clean face, where a film that grows is crowded and rough. Energies are electronic, with no zero-point energy unless they say so. The slab is Mo64, with its lowest 32 atoms held, in a cell of 1.12 nm² by 22.5 Å, with a dipole correction. Its k-mesh is 2×2 shifted for structures and 3×3 for energies, which are extrapolated from a Gaussian smearing of 0.2 eV. Each energy had a search for lower electronic states. rev-vdW-DF2's also tested for a magnet, and the other methods have spin only where it found one. Free molecules and solids were relaxed in rev-vdW-DF2 too, in cells and meshes of their own, and each method has one cutoff for them and the slab. Atoms count as bonded within 1.22 times the sum of their covalent radii plus 0.1 Å, and hollows of different stacking aren't told apart. Wavenumbers are with the slab held still, so by the reduced mass the stretch of a bond to one of its atoms is too low, by up to about half where that atom is much the lighter.", "search": "The learned potential PET-MAD relaxed 112 starts, which were made by docking it at random sites. It then tried 96 changes to the lowest. Another learned potential relaxed 144 more starts. DFT relaxed 2 of the proposed structures.", "known_errors": ["Against 9 binding energies of H, O and small molecules on Ru, Rh and Ir, derived from measurements, the mean absolute error was 0.33 eV (29% of the mean size) in rev-vdW-DF2, 0.49 (43%) in r²SCAN+rVV10, 0.33 (29%) in optB88-vdW and 0.29 (25%) in RPBE. In rev-vdW-DF2, all of them were too strong. RPBE's error is mostly that of NH₃ and two alkanes, which it binds too weakly or not at all. In rev-vdW-DF2, 7 differences between them of over 0.2 eV (0.61 on average) were 25% off, and 100% had the right sign. So rev-vdW-DF2 missed our pass mark (0.2 eV and 25%, with differences under 50% off and 85% right in sign). Trends between faces are barely tested. No measured case had a halogen, a precursor or a large ligand, or was on Mo or a compound.", "A random 75 early fragments were searched again, about three times as hard and from another seed. In rev-vdW-DF2 that found a state over 0.1 eV lower (3% of a mean formation energy) in 6 of them, by at most 0.8 eV. The larger ones among them had had about 50 to 65 starts on PET-MAD, where later ones have 112."], "first_starts_that_became_something_else_on_PET-MAD": {"cyclo[CCCCCCHCH]*": 1, "cyclo[C(CC)CCCHCH]*": 1}, "formation_energy_eV": {"reaction": "7 CH4(g) → CCCHCHCCC* + 13 H2(g)", "rev-vdW-DF2": 6.09, "r²SCAN+rVV10": 6.85, "optB88-vdW": 6.28, "RPBE": 8.34, "range": "2.25 eV, 33% of their mean size (0.76 eV without RPBE)", "signs": "agree"}, "in_rev-vdW-DF2": {"bonded": "C to 3 Mo (×5); C to 1 Mo (×2)", "bonds_to_the_slab_Å": {"C1–Mo(s)": [2.05, 2.18, 2.2], "C2–Mo(s)": [2.21, 2.28, 2.33], "C3–Mo(s)": [2.11, 2.36, 2.51], "C4–Mo(s)": [2.5], "C6–Mo(s)": [2.44], "C8–Mo(s)": [2.22, 2.24, 2.41], "C9–Mo(s)": [2.03, 2.19, 2.2]}, "own_bonds_Å": {"C1–C2": 1.38, "C2–C3": 1.42, "C3–C4": 1.43, "C4–H5": 1.1, "C4–C6": 1.4, "C6–H7": 1.09, "C6–C8": 1.42, "C8–C9": 1.38}, "bader_charge_e": -2.92, "bader_charges_e": {"C1": -0.71, "C2": -0.5, "C3": -0.45, "C4": -0.07, "H5": 0.06, "C6": -0.05, "H7": 0.06, "C8": -0.52, "C9": -0.74}, "work_function_eV": {"clean": 4.84, "with_it": 4.56}, "d_band_centre_of_the_bonded_atoms_when_clean_eV": -0.21, "largest_move_of_a_slab_atom_Å": 0.2, "wavenumbers_cm-1": "174 217 252 294 310 370 380 399 402 443 487 508 545 570 689 794 872 890 970 1117 1192 1319 1387 1425 1471 3035 3053", "poses_and_their_eV_above_it_on_the_structures_mesh": [["C to 3 Mo (×5); C to 1 Mo (×2)", 0.0], ["C to 3 Mo (×5)", 0.35]], "structure_Å": "C1 0.00 0.00 1.38; C2 1.01 -0.92 1.56; C3 1.22 -2.32 1.65; C4 0.65 -3.32 2.50; H5 -0.18 -3.05 3.16; C6 1.11 -4.65 2.53; H7 0.63 -5.36 3.21; C8 2.09 -5.11 1.61; C9 3.08 -6.05 1.37; Mo(s) -0.39 -1.70 0.03; Mo(s) -1.30 0.91 0.08; Mo(s) 1.55 0.80 0.07; Mo(s) 2.56 -1.77 0.10; Mo(s) 0.58 -4.26 0.18; Mo(s) 1.54 -6.87 0.04; Mo(s) 3.44 -4.34 0.03; Mo(s) 4.39 -6.93 0.10"}, "run_times": ["a search for a fragment's poses with the learned potential PET-MAD (73 atoms): 372 s on 16 vCPUs (AMD EPYC).", "relaxations with a learned potential, and not DFT (73 atoms): 21 s on one shared H100.", "rev-vdW-DF2 relaxation of a slab, 3 runs (64 to 73 atoms): 29 to 82 s each on 16 vCPUs (AMD EPYC).", "rev-vdW-DF2 single point on a slab, with a search for lower electronic states, 3 runs (64 to 73 atoms): 19 to 279 s each on 16 vCPUs (AMD EPYC).", "r²SCAN+rVV10 single point on a slab, with a search for lower electronic states, 2 runs (64 to 73 atoms): 123 to 270 s each on 16 vCPUs (AMD EPYC, Intel Xeon).", "optB88-vdW single point on a slab, with a search for lower electronic states, 2 runs (64 to 73 atoms): 37 to 69 s each on 16 vCPUs (AMD EPYC, Intel Xeon).", "RPBE single point on a slab, with a search for lower electronic states, 2 runs (64 to 73 atoms): 32 to 39 s each on 16 vCPUs (AMD EPYC).", "rev-vdW-DF2 force constants of an adsorbate by finite differences in the DFT code, 2 runs (73 atoms): 449 to 936 s each on 16 vCPUs (AMD EPYC)."]}